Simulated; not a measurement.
{"formula": "InP", "space_group": "F-43m", "property": "point defect", "of": {"defect": "Ge on P's site"}, "method": {"name": "r²SCAN+rVV10 supercell at one k-point, searched from several starting structures in PBEsol, corrected for its size, and set against HSE06's band edges, with the energies of the states that are stable or nearly so from a larger supercell of 128 atoms", "program": "VASP 6.6.1, with our DFT code for the band edges and the permittivity, and pydefect 0.10.1 for the correction", "known_error": "Twenty-four acceptors' levels were 0.26 eV from measured ones on average, and mostly too deep; formation energies were 0.5 eV off for Schottky and Frenkel pairs, nearly all in halides, and a like calculation of neutral oxygen vacancies was 0.8 eV off; those tests had no larger supercell, with which 21 acceptors' error fell from 0.22 to 0.16 eV."}, "notes": ["Charges from +1 to −1 were calculated, in a supercell of 54 atoms whose images lie 12.5 Å apart. There, at one mean-value k-point, away from Γ, VASP relaxed nine defect structures with PBEsol, and then, with r²SCAN+rVV10, the best at each charge that the defect held. A relaxation stops, often at its first step in the second functional, once it is predicted to gain under 4 meV more in the first or 8 meV in the second, and that gain is counted. One that runs out of steps may have up to 50 meV left. The size correction (after Kumagai and Oba) uses a static permittivity of 12.5.", "Only the nearest neighbours are listed, so longer bonds may be left out."], "caution": "Some of these results are doubtful; see the notes after them.", "values": {"host_band_gap_eV": 1.42, "stable_charges": [0, -1], "further_charges_may_be_stable": true, "transition_levels": [{"charges": "0/-1", "above_valence_band_eV": 0.24, "below_conduction_band_eV": 1.17}], "formation_energy_with_fermi_level_at_valence_band_top_eV": {"0": 1.3, "-1": 1.54}, "formation_energy_with_fermi_level_in_mid_gap_eV": 0.83, "growth_for_these_energies": {"favours_the_defect": "most", "chemical_potentials_from_elements_at_0_K_eV": {"Ge": 0.0, "P": -0.7}, "in_equilibrium_with": ["elemental Ge", "elemental In"]}, "unpaired_electrons": {"0": 1, "-1": 0}}, "measured": ["Measured on InP (zincblende, F-43m): defect level above the valence band 210 meV (for Ge, deep acceptor).", "Measured on InP (F-43m): defect level above the valence band 210 meV (for Ge, acceptor, P site).", "Measured on InP (zincblende, F-43m): defect level above the valence band 210 meV (for Ge, acceptor)."], "structure": {"cell": {"a": 5.886}, "sites": [["In", "4a", 0, 0, 0], ["P", "4c", 0.25, 0.25, 0.25]], "relaxed_in": "r²SCAN+rVV10", "starting_structure": "a measured one from the Crystallography Open Database"}, "ground_state": {"method": "r²SCAN+rVV10", "program": "our DFT code", "energy_above_hull_meV_per_atom": 0, "magnetic_order": "none"}, "notes_on_the_results": {"notes": ["Aligned by the mean electrostatic potential, HSE06's valence-band top lies 0.23 eV below r²SCAN+rVV10's, and its conduction-band bottom 0.12 eV above r²SCAN+rVV10's, whose gap is 1.06 eV with the supercell's settings. Unless it is said below, a deep level stays put while those edges move, so its depth changes by that edge's shift.", "With r²SCAN+rVV10, VASP also relaxed the states that are stable or nearly so in a larger supercell, of 128 atoms whose images lie 16.6 Å apart, and corrected them likewise. That changed their energies by +0.07 eV at 0 and −0.03 eV at −1. The results include those changes, while the structures, the relaxation that follows a capture and any other state's energy are the first cell's. Counting from the valence-band top, the first cell alone gave (0/−1) at 0.35 eV. A still larger cell might move (0/−1) by up to as much again, either way.", "At a charge of 0 the hole has a wide orbital made of the band's own states, so that hole's energy is counted from the valence-band top, and moves with it from r²SCAN to HSE06.", "At a charge of −1, it has 4 In at 2.53 Å, where P had 4 In at 2.55 Å. At a charge of 0, with one unpaired electron and 42% of the atoms' spin on one Ge and two P, it has 4 In at 2.54 to 2.59 Å, where P had 4 In at 2.55 Å.", "The following capture's numbers are only for information, and aren't settled, since a carrier has a wide orbital, which so small a cell confines. At a charge of 0 the defect can capture an electron from the conduction-band bottom, which frees 1.17 eV. The atoms then move, by 1.5 amu^½ Å in mass-weighted distance, and give 0.11 eV to phonons, so the emission peaks at 1.07 eV. Of that relaxation, 0.04 eV is the correction for the cell's size, mostly for the ions' polarisation beyond it. The motion and its forces are only those within the cell. They relax too little within the cell for the phonons' energy to be told from noise, but by a classical estimate the band is 0.18 eV wide at half its height at 300 K. As it came, that energy is 27 meV, for a Huang–Rhys factor of 4.0, which is only for information. The two states' parabolas cross 2.6 eV up, which is the classical barrier to capture without light. Any error in HSE06's gap passes into these energies.", "These further numbers aren't settled. A state at a charge of +1 isn't counted, since a carrier is too loosely held for this method to be trusted on its energy. If it is counted, then by r²SCAN+rVV10's own states, at +1, 0 and −1, (+1/0) lies 0.11 eV above the valence-band top. A carrier in a wide orbital is counted from its band edge there, and moves with it from r²SCAN to HSE06. The energy of a hole in a wide orbital depends on the cell. At its one k-point, the perfect crystal's highest filled level lies 0.09 eV below the valence-band top. At a charge of 0 the search for a trapped hole found one that is bound by 0.56 eV, but only 24% of it lies on its leading atom. The distortion that traps the hole costs 0.22 eV, so that its light would peak at 0.64 eV.", "The functionals r²SCAN+rVV10, HSE06 and DD-RSH-CAM agree that this defect can turn negative (an acceptor level), and that it is stable at a charge of 0 and −1. A level counts here however deep it is, and needn't dope the crystal. Further charges may be stable in each. No level has a value in two of them. These results aren't independent: each hybrid starts from r²SCAN+rVV10's structures and spins and tries no other charge, and r²SCAN+rVV10 takes HSE06's band edges.", "The remaining notes are on the crystal's structure and ground state.", "At its size, the gap in r²SCAN+rVV10 is typically 20 to 40% too narrow, by our tests, and can be under half the real one."]}, "run_times": {"this_property": ["Our DFT code, r²SCAN single point, 2 runs (2 atoms): 2 s (6×6×6 k-mesh) and 3 s (9×9×9 k-mesh) on 4 vCPUs (Intel Xeon).", "Our DFT code, r²SCAN single point with band energies, 3 runs (2 atoms): from 4 s (7×7×7 k-mesh, bands at 4 k-points) to 7 s (6×6×6 k-mesh, bands at 45 k-points) on 4 vCPUs, summing to 17 s.", "Our DFT code, HSE06 single point with band energies (2 atoms, 7×7×7 k-mesh, bands at 2 k-points): 11 s on 16 vCPUs (AMD EPYC).", "Our DFT code, r²SCAN DFPT Γ-point phonons, permittivity and Born charges with their ground state (2 atoms, 432 k-points, 2,000-point k-mesh for the density and further k-points of its own for the field's response): 14 s on 4 vCPUs (AMD EPYC).", "pydefect, finite-size charge corrections, 18 runs: 2 to 4 s each on 4 vCPUs (AMD EPYC), summing to 52 s.", "Its runs, timed or not, include those on the perfect crystal, and any on an element, but not those behind its hull of competing phases."]}}